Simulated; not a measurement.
{"formula": "CaIBr", "space_group": "P2_1/m", "property": "one free layer's structure and bands, and the energy to peel it off the crystal", "method": {"name": "r²SCAN+rVV10, with HSE06 for the gap that is marked so", "program": "dft", "known_error": "In our tests its exfoliation energies lay within the wide scatter of measurements for three crystals and 35% under the one measurement for a fourth, the gaps of 11 monolayers were on average a fifth narrower than tunnelling spectra give on a substrate (which itself narrows them), and the ionisation energies of three dichalcogenides were within 0.15 eV of the usual values on a substrate, so that with the narrow gaps their affinities came out 0.4 to 0.6 eV too large, while wide-gap BN's ionisation energy was 1.5 eV too small. Those tests were all without HSE06."}, "notes": ["The layer's other figures leave out spin–orbit coupling.", "The shortest contact between the crystal's layers is I–Br.", "The layer was relaxed with about 14 Å of vacuum between its images, keeping its symmetry, and wasn't tested for distortions or unstable vibrations. Its cell is converged to about 0.3% by its stress, with any steps made between relaxations in fixed cells.", "The space group and the ground state are the bulk crystal's, as are the sizes of the errors in the later notes, though their warnings about the method hold for the layer too.", "The remaining notes are on the crystal's structure and ground state.", "The gap of a halide in r²SCAN+rVV10 is typically 25 to 35% too narrow, by our tests.", "With spin–orbit coupling a gap in r²SCAN+rVV10 is usually too narrow, so it needn't be nearer the real one than the gap without."], "caution": "Some of these results are doubtful; see the notes after them.", "values": {"exfoliation_energy_meV_per_Å2": 9.0, "exfoliation_energy_meV_per_atom": 49, "exfoliation_energy_from_a_better_stacking_meV_per_Å2": 9.7, "layer_band_gap_eV": 4.57, "layer_gap_is_direct": null, "layer_least_direct_gap_eV": 4.6, "layer_least_direct_gap_at": "Γ", "layer_band_gap_hse06_eV": 5.27, "layer_band_gap_with_spin_orbit_eV": 4.36, "layer_ionisation_energy_eV": 7.14, "layer_electron_affinity_eV": 2.57, "layer_magnetic_order": "none", "layer_thickness_between_outermost_nuclei_Å": 3.63, "layer_strain_when_freed_percent": {"least": -0.3, "greatest": 0.1}, "layer_spacing_in_the_crystal_Å": 6.81, "shortest_contact_between_layers_Å": 4.13}, "structure": {"free_layer": {"layer_group_in_its_standard_setting": "p2_1/m11", "cell": {"a": 4.353, "b": 7.505, "gamma": 90.0}, "columns": ["element", "x", "y", "height_Å"], "atoms": [["Ca", 0.75, 0.2428, -0.014], ["Ca", 0.25, 0.7572, 0.014], ["I", 0.75, 0.5828, -1.814], ["I", 0.25, 0.4172, 1.814], ["Br", 0.25, 0.0844, -1.518], ["Br", 0.75, 0.9156, 1.518]], "relaxed_in": "r²SCAN+rVV10"}, "bulk_crystal": {"cell": {"a": 7.525, "b": 4.351, "c": 7.359, "beta": 112.37}, "sites": [["Ca", "2e", 0.2403, 0.25, 0.4967], ["I", "2e", 0.4848, 0.25, 0.2372], ["Br", "2e", 0.9997, 0.25, 0.7257]], "relaxed_in": "r²SCAN+rVV10", "starting_structure": "a calculated one from the Alexandria database"}}, "ground_state": {"method": "r²SCAN+rVV10", "program": "dft", "energy_above_hull_meV_per_atom": 9, "magnetic_order": "none"}, "notes_on_the_results": {"notes": ["By an estimate from runs of rigid layers, the crystal would gain 0.7 meV/Å² by sliding its layers to another stacking.", "The layer's gap comes out indirect, with its valence top at Γ and its conduction bottom at S, but by under 0.1 eV, too little for the method to settle.", "In HSE06, by the DFT code, at the same positions and without spin–orbit coupling, the layer's gap is 5.27 eV, direct or nearly so. The crystal's gap in HSE06 is 4.83 eV.", "In the DFT code's r²SCAN+rVV10, the layer's gap is 4.36 eV with spin–orbit coupling and 4.57 eV without."]}, "run_times": {"this_property": ["r²SCAN+rVV10 single point, 12 runs (6 atoms): from 8 s (72 k-points) to 13 s (15 k-points, cell with vacuum) on 4 vCPUs (Intel Xeon), summing to 2.0 min.", "r²SCAN+rVV10 relaxation in a fixed cell, 4 runs (6 atoms, 18 k-points, cell with vacuum): from 12 s (2 steps) to 22 s (4 steps) on 4 vCPUs (Intel Xeon), summing to 74 s.", "r²SCAN+rVV10 single point with band energies, 4 runs (6 atoms, cell with vacuum): from 6 s (18 k-points, bands at 44 k-points) to 11 s (16 k-points, bands at 57 k-points) on 16 vCPUs (AMD EPYC), summing to 31 s.", "HSE06 single point with band energies, 2 runs (6 atoms): 9 s (45 k-points, bands at 1 k-point) and 13 s (15 k-points, bands at 5 k-points, cell with vacuum) on 16 vCPUs (AMD EPYC).", "r²SCAN+rVV10+SOC single point with band energies, 2 runs (6 atoms, 15 k-points, cell with vacuum): 9 s (bands at 13 k-points) and 9 s (with a search for the band edges over many further k-points) on 16 vCPUs (AMD EPYC).", "Together these used 32 vCPU-minutes."]}}